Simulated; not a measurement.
{"formula": "CsLa2CuSe4", "space_group": "Cmcm", "property": "surface energy and band edges", "of": {"face": "(0 0 1)", "termination": "half a plane of CsCuSe, with Se at 2.02 Å beneath it as cut"}, "method": {"name": "r²SCAN+rVV10 on a slab, with HSE06 for the band edges that are marked so", "program": "dft", "known_error": "In our tests on ten faces, ionisation energies were on average 0.4 eV off in HSE06 and 0.8 in r²SCAN, and up to 1.1 and 1.7 too low (MgO), and seven faces' affinities 0.3 and 0.4 eV off on average, and up to 0.9 and 1.2; the surface energy is untested."}, "notes": ["The band edges are the crystal's own, and leave out the face's states in the gap.", "The cut leaves half of one plane on each side, and a face that ends in a whole plane can have very different values.", "The cut breaks 9.2 Cs–Se (3.59 to 4.01 Å), 3.1 Cu–Se (2.46 Å) and 3.1 La–Se (2.92 Å) bonds per nm², for the two new faces together.", "The slab is bare and stoichiometric. A learned potential (PET-OMat) chose its cut and starting positions, from which r²SCAN+rVV10 relaxed it, with its middle held. A reconstruction may have been missed.", "The remaining notes are on the crystal's structure and ground state.", "r²SCAN+rVV10 puts Cu's and Ag's filled d levels too high, so such a compound's gap is typically 0.6 to 1.1 eV too narrow, and can close."], "values": {"surface_energy_J_per_m2": 0.57, "ionisation_energy_eV": 4.47, "electron_affinity_eV": 3.3, "ionisation_energy_hse06_eV": 4.99, "electron_affinity_hse06_eV": 3.2, "gap_at_face_eV": 0.75, "filled_surface_states_above_valence_top_eV": 0.43, "tensile_surface_stress_averaged_over_directions_N_per_m": 0.2, "outer_atoms_move_out_from_slab_middle_A": {"Cu": -0.36, "Se": 0.09, "Cs": -0.11}}, "structure": {"cell": {"a": 4.308, "b": 15.065, "c": 14.751}, "sites": [["Cs", "4c", 0, 0.104, 0.25], ["La", "8f", 0, 0.3652, 0.0601], ["Cu", "4c", 0, 0.834, 0.25], ["Se", "4a", 0, 0, 0], ["Se", "4c", 0, 0.4201, 0.25], ["Se", "8f", 0, 0.2599, 0.6133]], "relaxed_in": "r²SCAN+rVV10", "starting_structure": "a measured one from the Crystallography Open Database", "slab": {"atoms": 64, "thickness_A": 29.5, "surface_cell": {"a": 4.31, "b": 15.06, "gamma": 90.0}}}, "ground_state": {"method": "r²SCAN+rVV10", "program": "dft", "energy_above_hull_meV_per_atom": 0, "magnetic_order": "none"}, "notes_on_the_results": {"notes": ["Another cut of this face gives 0.52 J/m², as the mean of its two sides."]}, "run_times": {"this_property": ["The learned potential PET-OMat, first guess at the structure, which DFT may not use (16 atoms): 7 s on 4 vCPUs (Intel Xeon).", "The learned potential PET-OMat, screening and relaxations of candidate slabs, 3 runs (at most 128 atoms): from 38 s (1 face) to 7.2 min (14 faces) on 16 vCPUs (Intel Xeon), summing to 8.5 min.", "r²SCAN+rVV10 single point, 11 runs: from 14 s (16 atoms, 64 k-points) to 2.1 min (96 atoms, 6 k-points, cell with vacuum) on 16 vCPUs, summing to 9.7 min.", "r²SCAN+rVV10 single point (16 atoms, 16 k-points, cell with vacuum): 24 s on 4 vCPUs (Intel Xeon).", "r²SCAN+rVV10 single point, 5 runs: from 28 s (16 atoms, 15 k-points, cell with vacuum) to 6.7 min (32 atoms, 14 k-points, cell with vacuum) on 4 vCPUs, summing to 8.9 min.", "r²SCAN+rVV10 single point (64 atoms, 6 k-points, cell with vacuum): 4 s on one H100 GPU.", "r²SCAN+rVV10 relaxation in a fixed cell, 2 runs (cell with vacuum, 6 steps): 1.9 min (16 atoms, 16 k-points) and 2.4 min (32 atoms, 8 k-points) on 4 vCPUs (Intel Xeon).", "r²SCAN+rVV10 relaxation in a fixed cell (64 atoms, 4 k-points, cell with vacuum, 5 steps): 6 s on one H100 GPU.", "r²SCAN+rVV10 relaxation in a fixed cell, 5 runs (cell with vacuum): from 39 s (32 atoms, 16 k-points, 6 steps) to 7.0 min (64 atoms, 12 k-points, 5 steps) on 16 vCPUs, summing to 14 min.", "r²SCAN+rVV10 single point with band energies, 4 runs (cell with vacuum): from 2.8 min (32 atoms, 28 k-points, bands at 32 k-points) to 11 min (96 atoms, 6 k-points, bands at 12 k-points) on 16 vCPUs, summing to 25 min.", "r²SCAN+rVV10 single point with band energies, 2 runs (16 atoms, bands at 1 k-point): 13 s (20 k-points) and 17 s (40 k-points) on 4 vCPUs (AMD EPYC).", "HSE06 single point with band energies (16 atoms, 40 k-points, bands at 1 k-point): 33 s on 32 vCPUs (AMD EPYC).", "HSE06 single point, 4 runs (cell with vacuum): from 57 s (16 atoms, 16 k-points) to 9.7 min (80 atoms, 4 k-points) on 16 vCPUs, summing to 18 min.", "Together these used 21 vCPU-hours and 10 s of an H100.", "These runs were for 4 cuts of its faces together."]}}